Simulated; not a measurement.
{"property": "capture of carriers at a defect's level", "host": "monoclinic HfO₂", "formula": "HfO2", "space_group": "P2_1/c", "defect": "Si on a site of Hf next to Sr on a site of Hf", "symbol": "Si_Hf–Sr_Hf", "level": "(+1/0)", "series": ["Capture at the levels of Si_Hf–Sr_Hf in monoclinic HfO₂", "Capture at the (+1/0) level of Si_Hf in monoclinic HfO₂, alone and with a neighbouring defect", "Capture at the (+1/0) level of Sr_Hf in monoclinic HfO₂, alone and with a neighbouring defect"], "method": "Every value is calculated by DFT, and not measured, in our plane-wave PAW DFT code. Each is under its method's name: the screened hybrid HSE06; DD-r²SCAN, which is r²SCAN with a share of 1/ε∞ = 0.22 of unscreened exact exchange; the middle-range hybrid HISS; or plain r²SCAN, whose gap is too narrow. The cell has 144 sites, on r²SCAN's lattice, with one mean-value k-point and smooth cutoffs centred on 510 eV (HSE06 and HISS) and 540 eV (DD-r²SCAN and r²SCAN). Each charge's start came from a search of many sites, shapes and spins in r²SCAN and HSE06, on an earlier build. HSE06 relaxed those starts. To find two states that a downhill path joins, one charge's structure is then given the other charge and relaxed. Each method relaxed both states at those spins, and followed each along the line through the minima, with closed shells kept unpolarised. Lower electronic states were searched for at both minima's structures, and not at the other points. The points take a looser SCF tolerance than the default, which moved a test's energy by under 0.2 meV. Where the carrier leaves its orbital on the defect, the difference of the two curves is extended as a straight line. Levels have Kumagai and Oba's correction (Phys. Rev. B 89, 195205), and count from that method's own band edges. The ions beyond the cell are added, as a second vibration that a point charge displaces, to the relaxation energies, Huang–Rhys factors, light, barriers and cross-sections. Cross-sections follow Alkauskas, Yan and Van de Walle (Phys. Rev. B 90, 075202), on each method's anharmonic curves. All take HSE06's electron–phonon coupling with the bands within 26 meV of the edge, uncorrected for the cell's charge, and a point charge's Sommerfeld factor at HSE06's harmonic mean mass. That analysis is by our own code. There is no spin–orbit coupling, dispersion term, vibrational entropy or narrowing of the gap by vibrations.", "lab_check": {"result": "This kind missed most of the marks that were set before it was compared with measurements. Only its levels passed. The figures are HSE06's, mostly for Si, Ge and GaN, and no gate oxide or silicon nitride was checked.", "levels": "Passed in HSE06 and DD-r²SCAN, and missed in the other two. 55 of 57 were found, and missed by 0.13 eV on average (10% of the gap), and by up to 0.67. DD-r²SCAN's missed by 0.13, HISS's by 0.18 and r²SCAN's by 0.28. Differences within a host missed by 0.14 eV, which is 90% of their mean size, though those over 0.2 eV had the right sign in 93% of pairs. The only three in oxides (Ga₂O₃ and ZnO) were all about 0.4 eV too shallow (34 to 71% of their depth). HSE06's gaps of GaN and AlN are 8% too narrow, and the other hybrids' 5 to 16% too wide. Oxides' gaps may be further off.", "relaxation_energies": "Missed. 20 were too large by 0.17 eV on average (53% of the measured mean), as an offset and not a factor, and the other hybrids' were larger still. In GaN about 0.07 eV of that comes from how the measured ones are defined. Changes within a host were good to 28%, and those over 0.1 eV had the right sign in 96% of pairs. Ten phonon energies were 37% too low, largely as they leave out the ions beyond the cell.", "light": "Missed. All 16 energies were too low, by 0.45 eV on average (17%; DD-r²SCAN's missed by 12% and HISS's by 11%) and by up to 1.3 in ZnO, though changes over 0.2 eV within a host all had the right sign. Ten widths in GaN were within 11% on average, but their order was unreliable.", "cross_sections": "Missed badly. 30 of 44 got a value. The 16 that release under three times their relaxation energy were off by a median factor of 10, and by up to 10⁵. The other 14 were off by a median factor of about 6,000, and by up to 10¹⁰ or more, nearly all too low, as were all 7 at attractive centres.", "barriers": "Missed. The cross-sections' own had a value for only 11, which missed by 0.02 eV on average, or as much as their size. Of the 16 classical barriers on the curves, 8 were under 0.1 eV, and the rest were 0.12 to 2.3 eV. So a high barrier or a small cross-section here doesn't show that the real capture is slow."}, "known_error": "A random sample, of 69 levels of 25 defects, was repeated in HSE06 in a cell about twice as large, at one k-point. In gaps over 2 eV the levels moved by 0.3% of the gap on average, the relaxation energies by 1.5% of their mean and the barriers by 5% of theirs. In narrower gaps those were 1.3%, 7% and 27%, the last mostly in a few cases. Cross-sections typically moved under twofold, but at worst by over 10⁵ (in Ge). By the later, fuller set of those repeats, about one in nine distances between the minima, and one in seven Huang–Rhys factors, moved by 10% or more. Searching 26 crossings in all coordinates changed their barriers by about 20% of their mean, and lowered 5 by over 0.1 eV. In a small cell, VASP's HSE06 repeated 172 sums of the two relaxation energies to 0.3% of their mean in the wider gaps, and to 0.5% in the narrower. In one more it ended in another electronic state, and was 55% higher. A barrier that rests on an extended curve is rough. Searching 61 defects again, with three times the random moves, found a lower state at 7 of their 183 stable charges (4%).", "definitions": "Q is the mass-weighted distance along the straight line from the higher charge's minimum (x = 0) to the lower's (x = 1). A charge's relaxation energy is its energy at the other's structure above its own minimum. Its phonon energy is from the cell's curvature along Q about that minimum, and its Huang–Rhys factor counts the phonons in its relaxation. A barrier on the curves is the least classical energy at which the two states meet, with the carrier at its band's edge. Tunnelling or a crossing off the line can make a real activation energy far lower, and a repulsive centre's field adds to it. Marcus's is (released − λ)²/4λ, for the mean relaxation energy λ, where the two are within twofold. A capture is inverted if it releases more than the final charge's relaxation energy. Light's energies are vertical ones, between the level and that band's edge. They're given where they lie in the gap and both charges keep the carrier on the defect, and don't show that it glows. A width is at half height, for a Gaussian. It takes one vibration along the line for all those in the cell, and so is narrower than they would give wherever soft and stiff ones both take part. A cross-section is for direct capture by many phonons alone, into one final structure, and is the coefficient over √(3kT/m), with the density-of-states mass. It leaves out capture through excited or hydrogen-like states, other vibrations, Auger capture and light, so a real one can be far larger. The carrier is taken to be in its band, though many oxides trap holes by themselves. A host's atom between the sites, with an empty site beside it, has sometimes just swung aside by about 1 Å, with its bonds whole. A small v is a vacancy.", "notes_with_values_in_HSE06_unless_they_name_another_method": ["In this host HSE06 traps a hole with no defect, about 0.11 eV from its band's edge. So a defect binds one only by as much as its level is deeper than that.", "Some of these results are doubtful; see the notes after them."], "band_gap_eV": {"HSE06": 5.72, "DD-r²SCAN": 6.58, "HISS": 6.58, "r²SCAN": 4.59}, "level_above_valence_band_eV": {"HSE06": 0.52, "DD-r²SCAN": 0.99, "HISS": 1.02, "r²SCAN": -0.06}, "distance_between_the_minima_u½Å": {"HSE06": 2.93, "DD-r²SCAN": 2.96, "HISS": 3.06, "r²SCAN": 2.58}, "longest_move_of_an_atom_Å": {"HSE06": 0.27, "DD-r²SCAN": 0.2, "HISS": 0.16, "r²SCAN": 0.22}, "part_of_each_relaxation_energy_from_ions_beyond_the_cell_eV": 0.28, "states": [{"charge": 1, "net_spin_μB": 1, "structure_in_HSE06": "One O lies between the sites, with 1 O at 1.44 Å, 1 Si at 1.81 Å, 2 Hf at 2.41 to 2.86 Å and 1 Sr at 2.91 Å. One Si lies 0.56 Å from a 7-fold site of Hf, with 5 O at 1.65 to 1.81 Å. One Sr lies 0.35 Å from a 7-fold site of Hf, with 7 O at 2.29 to 2.91 Å. A 3-fold site of O is empty, 1.19 Å from the O, 2.45 Å from the Si and 1.73 Å from the Sr.", "relaxation_is_a_rough_one_from_an_extended_curve_in": "HSE06, DD-r²SCAN and r²SCAN", "relaxation_energy_eV": {"HSE06": 1.0, "DD-r²SCAN": 1.2, "HISS": 1.33, "r²SCAN": 0.87}, "phonon_energy_meV": {"HSE06": 30, "DD-r²SCAN": 31, "HISS": 31, "r²SCAN": 23}, "Huang_Rhys_factor": {"HSE06": 27.0, "DD-r²SCAN": 33.0, "HISS": 37.0, "r²SCAN": 29.0}}, {"charge": 0, "net_spin_μB": 0, "structure_in_HSE06": "One O lies between the sites, with 1 O at 1.44 Å, 1 Si at 1.80 Å, 2 Hf at 2.41 to 2.86 Å and 1 Sr at 2.91 Å. One Si lies 0.56 Å from a 7-fold site of Hf, with 5 O at 1.65 to 1.81 Å. One Sr lies 0.35 Å from a 7-fold site of Hf, with 7 O at 2.26 to 2.91 Å. A 3-fold site of O is empty, 1.20 Å from the O, 2.45 Å from the Si and 1.72 Å from the Sr.", "relaxation_energy_eV": {"HSE06": 1.41, "DD-r²SCAN": 1.4, "HISS": 1.44, "r²SCAN": 1.11}, "phonon_energy_meV": {"HSE06": 33, "DD-r²SCAN": 33, "HISS": 33, "r²SCAN": 32}, "Huang_Rhys_factor": {"HSE06": 38.0, "DD-r²SCAN": 37.0, "HISS": 38.0, "r²SCAN": 30.0}}], "electron_capture": {"reaction": "Si_Hf–Sr_Hf(+1) + e⁻ → Si_Hf–Sr_Hf(0)", "centre": "attractive", "energy_released_eV": {"HSE06": 5.2, "DD-r²SCAN": 5.59, "HISS": 5.56, "r²SCAN": 4.64}, "barrier_rests_on_an_extended_curve_in": "HSE06", "barrier_on_the_curves_eV": {"DD-r²SCAN": "over 2.5", "HISS": "over 2.5"}, "Marcus's_barrier_eV": {"HSE06": "over 2.5", "DD-r²SCAN": "over 2.5", "HISS": "over 2.5", "r²SCAN": "over 2.5"}, "emitted_light_eV": {"HSE06": 3.79, "DD-r²SCAN": 4.19, "HISS": 4.12, "r²SCAN": 3.53}, "its_width_at_0_K_eV": {"HSE06": 0.6, "DD-r²SCAN": 0.58, "HISS": 0.57, "r²SCAN": 0.58}, "doubts_on_the_cross_section": "In HSE06 the capture releases over three times its relaxation energy, where one vibration gives far too little, and other routes usually take over. An attractive centre often captures much faster through its hydrogen-like states.", "direct_multiphonon_cross_section_at_300_K_cm²": {"HSE06": "under 1e-24", "DD-r²SCAN": "under 1e-24", "HISS": "under 1e-24", "r²SCAN": "under 1e-24"}, "in_HSE06": {"coupling_eV_per_u½Å": 0.0079, "coupling_taken_at": "Si_Hf–Sr_Hf(+1)", "Sommerfeld_factor_at_300_K": 10.0}}, "hole_capture": {"reaction": "Si_Hf–Sr_Hf(0) + h⁺ → Si_Hf–Sr_Hf(+1)", "centre": "neutral", "energy_released_eV": {"HSE06": 0.52, "DD-r²SCAN": 0.99, "HISS": 1.02, "r²SCAN": -0.06}, "barrier_rests_on_an_extended_curve_in": "HSE06, DD-r²SCAN and r²SCAN", "barrier_on_the_curves_eV": {"HSE06": 0.08, "DD-r²SCAN": 0.01, "HISS": 0.02}, "Marcus's_barrier_eV": {"HSE06": 0.1, "DD-r²SCAN": 0.02, "HISS": 0.02, "r²SCAN": 0.28}, "absorbed_light_that_frees_the_carrier_eV": {"HSE06": 1.93, "DD-r²SCAN": 2.39, "HISS": 2.45, "r²SCAN": 1.05}, "doubts_on_the_cross_section": "A value over 1.4e-14 cm² passes what s-wave scattering allows at 300 K, so it only shows that the capture is very fast.", "direct_multiphonon_cross_section_at_300_K_cm²": {"HSE06": 4.6e-15, "DD-r²SCAN": 4.3e-14, "HISS": 2.9e-14, "r²SCAN": 2.2e-18}, "its_range_among_the_hybrids_in_decades": 1.0, "in_HSE06": {"coupling_eV_per_u½Å": 0.045, "coupling_taken_at": "Si_Hf–Sr_Hf(+1)", "Sommerfeld_factor_at_300_K": 1.0, "coefficient_at_300_K_cm³_per_s": 3e-08, "cross_section_cm²": {"150 K": 3.1e-15, "450 K": 5.9e-15}, "its_activation_energy_near_300_K_eV": 0.02}}, "agreement_between_methods": {"the_level_lies": {"in the gap's lower half": "HSE06, DD-r²SCAN and HISS", "outside the gap": "r²SCAN"}, "the_lower_barrier_on_the_curves_is": {"the hole's": "HSE06, DD-r²SCAN, HISS and r²SCAN"}, "the_electron's_capture_is": {"inverted": "HSE06, DD-r²SCAN, HISS and r²SCAN"}, "the_hole's_capture_is": {"not inverted": "HSE06, DD-r²SCAN, HISS and r²SCAN"}, "range_of_λ_among_the_hybrids_as_percent_of_its_mean": 14}, "atoms_in_HSE06": {"orbital_that_takes_the_carrier": "By Löwdin's projections at x = 0.5 and one k-point, which can make like atoms differ, it has 56% on O8 (mostly p) and 19% on O13 (mostly p), and 7% on the half of the atoms that is furthest from the defect.", "bonds_and_near_distances_that_change_most_Å_from_+1_to_0": ["O8–O13 2.36 → 2.71", "Hf2–O8 2.216 → 2.044", "O8–Hf3 2.061 → 1.944", "O14–Hf3 2.163 → 2.265", "Hf4–O12 2.253 → 2.160", "O13–Hf5 2.192 → 2.106", "O15–Hf3 2.097 → 2.181"], "columns": "atom | place at x = 0, in Å from the defect's middle | move to x = 1, in Å | moments at x = 0 and 1, in μB | Bader charges likewise", "nearest_atoms": ["O1 | -0.91 -0.09 -0.37 | -0.01 0.00 0.00 | 0.00 0.00 | -0.84 -0.84", "Si1 | -0.88 -1.60 0.62 | -0.01 0.00 0.00 | 0.00 0.00 | 3.29 3.29", "Sr1 | 1.62 1.28 0.04 | 0.00 -0.01 -0.01 | 0.03 0.00 | 1.62 1.61", "O2 | -2.07 0.02 -1.23 | -0.01 0.00 0.00 | 0.00 0.00 | -0.76 -0.76", "O3 | 0.66 -2.20 0.62 | -0.01 0.01 0.00 | 0.00 0.00 | -1.54 -1.54", "O4 | -1.95 -2.54 1.58 | 0.00 0.00 0.00 | 0.00 0.00 | -1.55 -1.55", "O5 | -0.34 -0.54 1.97 | -0.01 0.00 0.01 | 0.00 0.00 | -1.49 -1.50", "O6 | -1.60 -2.44 -0.81 | -0.01 0.00 0.00 | 0.00 0.00 | -1.51 -1.52", "O7 | 2.64 -0.15 1.51 | 0.00 0.00 0.01 | 0.00 0.00 | -1.40 -1.40", "O8 | 0.77 3.40 0.54 | -0.08 -0.19 0.17 | 0.66 0.00 | -0.92 -1.35", "Hf1 | -0.60 1.16 -2.40 | 0.00 0.01 0.01 | 0.00 0.00 | 2.72 2.72", "O9 | 1.06 2.13 -2.10 | 0.00 0.00 -0.01 | 0.00 0.00 | -1.34 -1.35", "O10 | 3.06 -0.18 -1.26 | 0.02 -0.02 -0.01 | 0.01 0.00 | -1.39 -1.40", "O11 | 3.02 2.59 1.70 | 0.05 -0.01 0.00 | 0.00 0.00 | -1.40 -1.40", "O12 | 0.33 2.06 3.10 | -0.03 -0.01 0.11 | 0.02 0.00 | -1.38 -1.38", "Hf2 | 1.47 3.72 2.62 | -0.04 -0.06 -0.06 | 0.01 0.00 | 2.77 2.77", "Hf3 | -1.15 4.14 0.41 | 0.14 -0.02 0.01 | -0.01 0.00 | 2.75 2.75", "O13 | 0.18 5.54 -0.27 | -0.06 0.13 -0.02 | 0.22 0.00 | -1.24 -1.36", "Hf4 | 1.02 1.46 5.16 | -0.01 0.01 0.01 | 0.00 0.00 | 2.78 2.77", "O14 | -2.15 5.13 -1.22 | -0.01 0.00 -0.02 | 0.00 0.00 | -1.41 -1.41", "Hf5 | -0.56 6.22 -2.22 | 0.00 0.01 0.01 | 0.01 0.00 | 2.77 2.77", "O15 | -2.62 5.25 1.41 | 0.02 -0.01 0.00 | 0.00 0.00 | -1.40 -1.41"]}, "curves_in_HSE06": {"columns": "x | Q in u½Å | the cell's energy in eV above its own minimum, of Si_Hf–Sr_Hf(+1) | of Si_Hf–Sr_Hf(0). Brackets mark a point that the curve leaves out, as one charge's electrons are changing their state there or before it, and a dash one that wasn't obtained.", "points": ["-1.57 | -4.60 | 2.618 | (7.622)", "-1.17 | -3.43 | 1.413 | 5.439", "-0.78 | -2.29 | 0.611 | 3.631", "-0.40 | -1.17 | 0.154 | 2.214", "0.00 | 0.00 | 0.000 | 1.122", "0.25 | 0.73 | 0.056 | 0.627", "0.50 | 1.46 | 0.213 | 0.277", "0.75 | 2.20 | 0.432 | 0.069", "1.00 | 2.93 | (0.552) | 0.000", "1.36 | 3.97 | (0.689) | 0.137", "1.75 | 5.12 | (1.123) | 0.595", "2.15 | 6.30 | (1.892) | 1.394", "2.58 | 7.56 | (3.056) | 2.594"]}, "host_crystal": {"primitive_cell_Å": ["5.1136 0.0000 -0.0068", "0.0000 5.1816 0.0000", "-0.8647 0.0000 5.2237"], "supercell_matrix": [[-1, 2, -1], [1, 2, 1], [2, -1, -1]], "nearest_image_Å": 12.4, "means_over_directions_in_r²SCAN": {"optical_permittivity": 4.55, "static_permittivity": 17.6, "mean_longitudinal_optical_phonon_meV": 83}, "masses_of_one_band_and_valley_in_HSE06": {"electron": {"density_of_states": 1.6, "harmonic_mean": 1.3}, "hole": {"density_of_states": 3.1, "harmonic_mean": 2.7}}}, "notes_on_the_results": {"notes_with_values_in_HSE06_unless_they_name_another_method": ["In r²SCAN the level lies outside the gap, so one of the two charges would give up its carrier to a band.", "With no defect, this host traps two holes in HSE06 as an O–O bond, and this level is little deeper than that, if at all. "]}, "run_times": ["HSE06 relaxation and search for lower electronic states in our DFT code, 3 runs (144 atoms): 29 to 34 s each on one H100.", "HSE06 in our DFT code: both charges' relaxations, the points of both curves, and the searches for lower electronic states (144 atoms): 259 s on one H100.", "HSE06 relaxation of the perfect supercell, and band edges in the primitive cell, in our DFT code (144 atoms): 19 s on one H200.", "HSE06 electron–phonon couplings with the band edges in our DFT code (144 atoms): 124 s on one H100.", "DD-r²SCAN in our DFT code: both charges' relaxations, the points of both curves, and the searches for lower electronic states (144 atoms): 340 s on one H100.", "DD-r²SCAN relaxation of the perfect supercell, and band edges in the primitive cell, in our DFT code (144 atoms): 17 s on one H200.", "HISS in our DFT code: both charges' relaxations, the points of both curves, and the searches for lower electronic states (144 atoms): 411 s on one H100.", "HISS relaxation of the perfect supercell, and band edges in the primitive cell, in our DFT code (144 atoms): 49 s on one H200.", "r²SCAN in our DFT code: both charges' relaxations, the points of both curves, and the searches for lower electronic states (144 atoms): 1,308 s on 32 vCPUs (AMD EPYC 9755).", "r²SCAN relaxation of the perfect supercell, and band edges in the primitive cell, in our DFT code (144 atoms): 20 s on 32 vCPUs (AMD EPYC)."]}